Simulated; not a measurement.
{"formula": "Ba5In4Te4Se7", "space_group": "Imm2", "property": "spin–orbit splittings at the band edges", "method": {"name": "r²SCAN with spin–orbit coupling", "program": "dft", "known_error": "In our tests on 11 semiconductors with no atom heavier than tellurium, r²SCAN's split-off energies were typically 5% under the measured ones (in Carrier and Wei, arXiv:cond-mat/0403409), while its gaps are usually too narrow, and its spin splittings have had only one test against measurement (Sakano et al., arXiv:1205.3005)."}, "notes": ["The bands, and so the gap, were made self-consistent with spin–orbit coupling, with no atom moved.", "The remaining notes are on the crystal's structure and ground state.", "The gap in r²SCAN+rVV10 is typically 20 to 30% too narrow, by our tests."], "structure": {"cell": {"a": 4.471, "b": 39.996, "c": 7.602}, "sites": [["Ba", "2a", 0, 0, 0], ["Ba", "4d", 0, 0.1145, 0.1456], ["Ba", "4d", 0, 0.1877, 0.6453], ["In", "4d", 0, 0.3005, 0.6178], ["In", "4d", 0, 0.444, 0.0077], ["Te", "4d", 0, 0.0907, 0.6391], ["Te", "4d", 0, 0.2409, 0.0494], ["Se", "2b", 0, 0.5, 0.1811], ["Se", "4d", 0, 0.3405, 0.8785], ["Se", "4d", 0, 0.3476, 0.3851], ["Se", "4d", 0, 0.4468, 0.6667]], "relaxed_in": "r²SCAN+rVV10", "starting_structure": "a guess, made by putting other elements into another crystal's structure, and relaxing or resizing it with learned potentials"}, "values": {"r²SCAN_gap_without_the_coupling_eV": 1.47, "r²SCAN_gap_with_the_coupling_eV": 1.37, "valence_top_at": "Γ", "conduction_bottom_at": "Γ", "valence_spin_splitting_meV": 0, "valence_spin_splitting_coefficient_α_eV_Å": 0.08, "conduction_spin_splitting_meV": 0, "conduction_spin_splitting_coefficient_α_eV_Å": 0.18}, "ground_state": {"method": "r²SCAN+rVV10", "program": "dft", "energy_above_hull_meV_per_atom": 1, "magnetic_order": "none"}, "notes_on_the_results": {"notes": ["Without the coupling, neither edge is a threefold level that lies clear of the other bands, so no split-off energy is given.", "Spins at the valence edge: the band's two branches lie within 1 meV of each other. Near Γ they part by 2αk, with a linear coefficient α of 0.08 eV Å along [1 0 0] and next to nothing across it. The spins keep mostly to one axis, along [0 1 0]. Their component along it makes up 100% of their squared length, with each direction of k weighted by its splitting squared. Rashba's pattern makes up 44% of the spins' squared length, with the same weights.", "Spins at the conduction edge: the band's two branches lie within 1 meV of each other. Near Γ they part by 2αk, with a linear coefficient α of 0.18 eV Å along [1 0 0] and next to nothing across it. The spins keep mostly to one axis, along [0 1 0]. Their component along it makes up 96% of their squared length, with each direction of k weighted by its splitting squared. Rashba's pattern makes up 30% of the spins' squared length, with the same weights."]}, "run_times": {"this_property": ["r²SCAN single point (20 atoms, 15 k-points): 18 s on 4 vCPUs (AMD EPYC).", "r²SCAN single point (20 atoms, 80 k-points): 23 s on 16 vCPUs (AMD EPYC).", "r²SCAN single point with band energies (20 atoms, 15 k-points, bands at 38 k-points): 29 s on 16 vCPUs (Intel Xeon).", "r²SCAN single point with band energies (20 atoms, 15 k-points, bands at 8 k-points): 28 s on 4 vCPUs (AMD EPYC).", "r²SCAN+SOC single point with band energies (20 atoms, 15 k-points, with a search for the band edges over many further k-points): 2.5 min on 16 vCPUs (AMD EPYC).", "Together these used 58 vCPU-minutes."]}}